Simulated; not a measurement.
{"formula": "CaYPt2P2", "space_group": "P-3m1", "property": "relaxed structure and formation energy", "method": {"name": "r²SCAN", "program": "our DFT code", "known_error": "On compounds other than oxides and halides in our tests, it missed measured formation enthalpies by 0.06 eV per atom and volumes by 1.6% on average. Its competing phases and elements may have used any of our builds. Put on one zero, their energies agreed within 0.13 meV per atom in nine of ten, but about one magnetic run in fifty ended in another state."}, "notes": ["A learned potential took the relaxation's first steps, and DFT finished it. No distortion of lower symmetry was looked for, except any that an order of spins or orbitals brings, so the crystal may be unstable against one.", "The values with spin–orbit coupling rest on a further run, with no atom moved. All the others leave it out. In our tests on six compounds, our DFT code and VASP differed by 0.01 eV per atom on average in the coupling's effect on the formation energy.", "The hull is built from a list of measured and predicted phases of these elements, in the same method. Most of those were relaxed by a learned potential and then loosely by DFT, which in a few left the potential's cell as it was.", "In our tests the cohesive energies of 22 transition metals missed by 0.4 eV per atom on average, and a compound carries its elements' errors in proportion.", "The states at the Fermi level are averaged over about 0.1 eV.", "Our list of phases has no other structure of this formula, so none was compared."], "values": {"formation_energy_eV_per_atom": -1.403, "energy_above_hull_meV_per_atom": 1, "cohesive_energy_eV_per_atom": 5.46, "band_gap_eV": 0.0, "states_at_fermi_level_per_eV_per_atom": 0.17, "unenhanced_sommerfeld_coefficient_mJ_per_K2_per_mol_of_atoms": 0.41, "density_g_per_cm3": 8.26, "volume_Å3_per_atom": 19.47, "magnetic_order": "none", "formation_energy_with_spin_orbit_eV_per_atom": -1.389, "band_gap_with_spin_orbit_eV": 0.0, "states_at_fermi_level_with_spin_orbit_per_eV_per_atom": 0.2, "dimensions_of_bonding": 3, "is_polar": false, "nearest_neighbours_Å": {"Pt–P": 2.36, "Y–Pt": 3.05, "Ca–P": 3.13}, "neighbours": {"Ca": "6 P at 3.13 Å [CaP₆ octahedron, angles 81 to 99°]", "Y": "6 Pt at 3.05 Å and 6 P at 3.08 Å [YP₆ octahedron, angles 83 to 97°]", "Pt": "3 P at 2.36 Å and 3 Y at 3.05 Å [PtP₃ trigonal plane]", "P": "3 Pt at 2.36 Å, 3 Y at 3.08 Å and 3 Ca at 3.13 Å"}, "shortest_distances_of_other_pairs_Å": {"Ca–Pt": 3.16}, "lowest_mixture_of_other_formulas": [{"formula": "CaPtP", "space_group": "Pmc2_1", "share_of_atoms": 0.5, "formation_energy_eV_per_atom": -1.29, "structure_is_from": "the Materials Project"}, {"formula": "YPtP", "space_group": "P-6m2", "share_of_atoms": 0.5, "formation_energy_eV_per_atom": -1.518, "structure_is_from": "the Materials Project"}], "energy_above_that_mixture_meV_per_atom": 1}, "structure": {"cell": {"a": 4.081, "c": 8.098}, "sites": [["Ca", "1a", 0, 0, 0], ["Y", "1b", 0, 0, 0.5], ["Pt", "2d", "1/3", "2/3", 0.2605], ["P", "2d", "1/3", "2/3", 0.7453]], "relaxed_in": "r²SCAN", "before_relaxation": {"source": "a guess, made by putting other elements into a structure that a learned potential had relaxed, and scaling its cell", "space_group": "P-3m1", "cell": {"a": 4.06, "c": 8.167}, "sites": [["Ca", "1a", 0, 0, 0], ["Y", "1b", 0, 0, 0.5], ["Pt", "2d", "1/3", "2/3", 0.2434], ["P", "2d", "1/3", "2/3", 0.746]]}}, "notes_on_the_results": {"notes": ["Through its 6 P, Ca shares faces with 2 Y, edges with 6 Ca and 6 Pt, and corners with 12 Y and 6 Pt. Through its 6 P, Y shares faces with 2 Ca, edges with 6 Y and 6 Pt, and corners with 12 Ca and 6 Pt. Through its 3 P, Pt shares edges with 3 Ca and 3 Y, and corners with 3 Ca, 3 Y and 6 Pt (Pt–P–Pt 120°).", "The formation energy is relative to fcc Ca, hcp Y (ferromagnetic in r²SCAN, unlike the real metal; the moments lower that metal by about 40 meV per Y atom), fcc Pt and black P (measured enthalpies usually start from red P or else from white P, which lies higher).", "No lower state came from starting with parallel spins."]}, "run_times": {"relaxation_and_ground_state": ["The learned potential PET-MAD, first guess at the structure, which DFT may not use (6 atoms): 12 s on 4 vCPUs (AMD EPYC).", "Our DFT code, r²SCAN single point, 5 runs (6 atoms): from 6 s (375 k-points, light settings) to 10 s (882 k-points) on 4 vCPUs (AMD EPYC), summing to 39 s.", "Our DFT code, r²SCAN relaxation (6 atoms, 405 k-points, 5 steps): 11 s on 4 vCPUs (AMD EPYC).", "Our DFT code, r²SCAN single point with band energies (6 atoms, 450 k-points, bands at 202 k-points): 18 s on 4 vCPUs (AMD EPYC).", "Our DFT code, r²SCAN single point with density of states (6 atoms, 196 k-points, 1,568-point k-mesh for the density of states): 10 s on 4 vCPUs (AMD EPYC).", "Our DFT code, r²SCAN+SOC single point with density of states (6 atoms, 196 k-points, 1,568-point k-mesh for the density of states): 8 s on 16 vCPUs (AMD EPYC).", "Together these used 8.1 vCPU-minutes."]}}